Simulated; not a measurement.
{"formula": "MoS2", "space_group": "P6_3/mmc", "property": "point defect", "of": {"defect": "S vacancy"}, "method": {"name": "r²SCAN+rVV10 supercell at one k-point, searched from several starting structures in PBEsol, corrected for its size, and set against HSE06's band edges, with the energies of the states that are stable or nearly so from a larger supercell of 114 atoms", "program": "VASP 6.6.1, with our DFT code for the band edges and the permittivity, our DFT code for the search for higher spins, and pydefect 0.10.1 for the correction", "known_error": "Seven anion vacancies' levels were 0.6 eV from measured ones on average; formation energies were 0.5 eV off for Schottky and Frenkel pairs, nearly all in halides, and a like calculation of neutral oxygen vacancies was 0.8 eV off; those tests had no larger supercell."}, "notes": ["Charges from +2 to −2 were calculated, in a supercell of 54 atoms whose images lie 9.5 Å apart. There, at one mean-value k-point, away from Γ, VASP relaxed nine defect structures with PBEsol, and then, with r²SCAN+rVV10, the best at each charge that the defect held. A relaxation stops, often at its first step in the second functional, once it is predicted to gain under 4 meV more in the first or 8 meV in the second, and that gain is counted. One that runs out of steps may have up to 50 meV left. The size correction (after Kumagai and Oba) uses a static permittivity of 5.8 to 14.8 by axis."], "caution": "Some of these results are doubtful; see the notes after them.", "values": {"host_band_gap_eV": 1.47, "stable_charges": [0, -1], "transition_levels": [{"charges": "0/-1", "above_valence_band_eV": 0.96, "below_conduction_band_eV": 0.51}], "formation_energy_with_fermi_level_at_valence_band_top_eV": {"0": 1.57, "-1": 2.53, "-2": 4.08}, "formation_energy_with_fermi_level_in_mid_gap_eV": 1.57, "growth_for_these_energies": {"favours_the_defect": "most", "chemical_potentials_from_elements_at_0_K_eV": {"S": -1.49}, "in_equilibrium_with": ["elemental Mo"]}, "opposite_growth": {"chemical_potentials_from_elements_at_0_K_eV": {"S": 0.0}, "in_equilibrium_with": ["elemental S"], "adds_to_formation_energy_eV": 1.49}, "unpaired_electrons": {"0": 0, "-1": 1}, "capture_of_a_carrier": {"charge_before": -1, "captures": "hole", "zero_phonon_line_eV": 0.96, "relaxation_energy_eV": 0.07, "mean_phonon_energy_meV": null, "huang_rhys_factor": null, "classical_barrier_to_nonradiative_capture_eV": null, "emission_peak_if_radiative_eV": 0.89, "emission_width_at_300_K_eV": 0.14}}, "structure": {"cell": {"a": 3.173, "c": 12.435}, "sites": [["Mo", "2c", "1/3", "2/3", 0.25], ["S", "4f", "1/3", "2/3", 0.6249]], "relaxed_in": "r²SCAN+rVV10", "starting_structure": "a measured one from the Crystallography Open Database"}, "ground_state": {"method": "r²SCAN+rVV10", "program": "our DFT code", "energy_above_hull_meV_per_atom": 0, "magnetic_order": "none"}, "notes_on_the_results": {"notes": ["Aligned by the mean electrostatic potential, HSE06's valence-band top lies 0.28 eV below r²SCAN+rVV10's, and its conduction-band bottom 0.18 eV above r²SCAN+rVV10's, whose gap is 1.02 eV with the supercell's settings. Unless it is said below, a deep level stays put while those edges move, so its depth changes by that edge's shift.", "With r²SCAN+rVV10, VASP also relaxed the states that are stable or nearly so in a larger supercell, of 114 atoms whose images lie 13.8 Å apart, and corrected them likewise. That changed their energies by −0.09 eV at 0, −0.16 eV at −1 and −0.23 eV at −2. The results include those changes, while the structures, the relaxation that follows a capture and any other state's energy are the first cell's. Counting from the valence-band top, the first cell alone gave (0/−1) at 1.03 eV.", "At a charge of 0, its 3 nearest Mo (at first 2.40 Å away) move by under 0.05 Å on average. At a charge of −1, with one unpaired electron and 56% of the atoms' spin on one Mo, its 3 nearest Mo (at first 2.40 Å away) move by under 0.05 Å on average.", "Where a closed shell's last filled and first empty orbitals lay close in energy and were at least partly localised, our DFT code relaxed it in r²SCAN+rVV10 both without spin and as a triplet, in the first supercell. For the charge of −2, where they lay 0.13 eV apart, the triplet was then relaxed in VASP too, and there it lies 0.03 eV lower than the closed shell, and so takes its place. So the spin at −2 is unsure in r²SCAN+rVV10. The spins' order may differ in the larger supercell, where they weren't compared. No state with opposed spins and no net moment was sought.", "At a charge of −1 the defect can capture a hole from the valence-band top, which frees 0.96 eV. The atoms then move, by 1.1 amu^½ Å in mass-weighted distance, and give 0.07 eV to phonons, so the emission peaks at 0.89 eV. They relax too little within the cell for the phonons' energy to be told from noise, but by a classical estimate the band is 0.14 eV wide at half its height at 300 K. As it came, that energy is 28 meV, for a Huang–Rhys factor of 2.6, which is only for information. The two states' parabolas cross 2.7 eV up, which is the classical barrier to capture without light. Any error in HSE06's gap passes into these energies. With so little relaxation the barrier can't be told from noise either. In our tests in GaN, this method's emission peaks were 0.15 to 0.9 eV too low.", "The remaining notes are on the crystal's structure and ground state.", "At its size, the gap in r²SCAN+rVV10 is typically 20 to 40% too narrow, by our tests, and can be under half the real one."]}, "run_times": {"this_property": ["Our DFT code, r²SCAN single point, 2 runs (6 atoms): 4 s (98 k-points) and 9 s (432 k-points) on 4 vCPUs (Intel Xeon).", "Our DFT code, r²SCAN single point with band energies, 4 runs (6 atoms): from 7 s (98 k-points, bands at 8 k-points) to 11 s (98 k-points, bands at 79 k-points) on 4 vCPUs (Intel Xeon), summing to 34 s.", "Our DFT code, HSE06 single point with band energies (6 atoms, 243 k-points, bands at 4 k-points): 47 s on 16 vCPUs (Intel Xeon).", "Our DFT code, r²SCAN DFPT Γ-point phonons, permittivity and Born charges with their ground state (6 atoms, 243 k-points, 243-point k-mesh for the density and further k-points of its own for the field's response): 12 s on 16 vCPUs (Intel Xeon).", "pydefect, finite-size charge corrections, 14 runs: 2 to 4 s each on 4 vCPUs, summing to 34 s.", "Our DFT code, r²SCAN+rVV10 relaxation of a supercell's atoms, to compare its spins, 2 runs (53 atoms, 1 k-point): 98 s (2 steps) and 4.7 min (spin-polarised, 3 steps) on 4 vCPUs (Intel Xeon).", "Its runs, timed or not, include those on the perfect crystal, and any on an element, but not those behind its hull of competing phases."]}}